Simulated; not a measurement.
{"subject": "Segregation of S in place of Al to the Σ5 (210)[001] symmetric tilt boundary of Al3Sc (L12)", "series": ["Guests in place of Al at the Σ5 (210)[001] symmetric tilt boundary of Al3Sc (L12), in which the guest changes", "S in place of Al at the grain boundaries of Al3Sc (L12), in which the boundary changes"], "method": "Plane-wave PAW r²SCAN, at a cutoff of 330 eV, with no spin–orbit coupling, zero-point energy or entropy. The periodic cell has 168 sites and one guest for every 1.12 nm² of the boundary, 9.1 Å from its images. Its size is fixed, and its second boundary, whose atoms are held, is 13.2 Å away. The learned potential PET-MAD proposed forms at the boundary from 52 starts. r²SCAN relaxed 7 of those forms, mostly the likeliest to be lowest. The perfect crystal, in a cell of 108 sites, was searched likewise. Throughout, the perfect crystal included, the guest replaces one Al atom. It may prefer another sort of site, which isn't compared here. A guest beside a vacancy wasn't tried, and a large one may lie lower there. Relaxations ran to 0.015 eV/Å, looser than the program's default, on 3 k-points with a Gaussian smearing of 0.25 eV. Each energy is a single point on 18 k-points, at a smearing of 0.15 eV, with a search for lower electronic states, extrapolated to no smearing. In those the program solves a few k-points and interpolates to the rest, which isn't its default, and the search's trials take a coarser mesh. The other cells' meshes are about as dense. The other methods are such single points on r²SCAN's lowest structures, scaled to their own volume of Al3Sc: PBEsol (300 eV, lengths × 0.9961) and RPBE (300 eV, lengths × 1.0128). Neighbours are an element's atoms up to 1.25 times as far as its nearest. A Bader charge is left out where the program warned that the basins are ill-defined. A segregation energy is a form's energy less that of the guest's lowest form in the perfect crystal, so a negative one means that the boundary binds it. Whether the guest would dissolve or precipitate isn't tested.", "known_errors": "In our tests on 6 cases in conducting compounds, twice the area moved the lowest segregation energy by 0.03 eV on average (3% of the mean size, and at most 0.05 eV), and the change in the work of separation by 0.02 eV on average (2% of the mean size, and at most 0.03 eV). Harder searches on other potentials found a form over 0.05 eV lower, in the bulk or at the boundary, in 1 of 20 random cases, and on the faces in 1 of 20. The wider cells were of NiAl, RuAl and TiN, the searches were in those, ZrN and TaN, and neither had a silicide or an antisite.", "lab_check": "Too few measurements could be compared to pass or fail our segregation energies in conducting compounds. Against the only one, a loosely measured free energy in NiAl, r²SCAN bound the guest too strongly, by 438% of the measured size.", "clean_boundary": {"method": "r²SCAN", "crystal": "L12", "sigma": 5, "disorientation_deg": 36.87, "energy_J_m2": 0.9, "excess_volume_A": 0.41, "work_of_separation_J_m2": 2.28, "roomiest_hole_radius_A": 2.34, "roomiest_hole_radius_in_the_bulk_A": 2.04, "repeat_in_coincidence_cells": 1, "found_by": "A search of 1,721 trials on interatomic potentials, ranked by the learned PET-MAD, varied the grains' slide, the boundary's number of atoms and its repeat, at the crystal's composition. r²SCAN relaxed the lowest candidates, and this is the lowest of those that ended soundly, or the simplest that ties with it. Another form lies within 3% of its energy."}, "in_the_perfect_crystal": [{"form": "in place of Al", "r²SCAN": {"site_without_the_guest": {"neighbours": "4 Sc at a mean 2.89 Å and 8 Al at a mean 2.89 Å", "Voronoi_volume_A3": 17.1}, "guest_off_that_site_A": 0.51, "guest_to_neighbours_A": {"Al": [2.64, 2.64, 2.65, 2.65], "Sc": [2.81, 2.82, 2.82, 2.84]}, "guest_Voronoi_volume_A3": 17.0, "largest_move_of_the_host_A": 0.12, "guest_Bader_charge_e": -1.68}}], "at_the_boundary": [{"form": "in place of Al, 1.3 Å from the plane", "such_places_per_nm2": 5.36, "r²SCAN": {"site_without_the_guest": {"neighbours": "6 Al at a mean 2.77 Å and 4 Sc at a mean 2.91 Å", "Voronoi_volume_A3": 17.1}, "guest_off_that_site_A": 0.58, "guest_to_neighbours_A": {"Al": [2.26, 2.75], "Sc": [2.7, 2.7, 2.72, 2.72]}, "guest_Voronoi_volume_A3": 17.0, "largest_move_of_the_host_A": 0.28, "segregation_energy_eV": -1.39}}, {"form": "in place of Al, 2.2 Å from the plane", "such_places_per_nm2": 5.36, "r²SCAN": {"site_without_the_guest": {"neighbours": "6 Al at a mean 2.77 Å and 4 Sc at a mean 2.90 Å", "Voronoi_volume_A3": 17.2}, "guest_off_that_site_A": 0.55, "guest_to_neighbours_A": {"Al": [2.29], "Sc": [2.69, 2.69, 2.74, 2.74]}, "guest_Voronoi_volume_A3": 17.5, "largest_move_of_the_host_A": 0.28, "segregation_energy_eV": -1.3}}, {"form": "in place of Al, 0.8 Å from the plane (the roomiest site)", "such_places_per_nm2": 5.36, "r²SCAN": {"site_without_the_guest": {"neighbours": "6 Al at a mean 2.71 Å and 4 Sc at a mean 3.19 Å", "Voronoi_volume_A3": 18.8}, "guest_off_that_site_A": 0.88, "guest_to_neighbours_A": {"Al": [2.33, 2.4, 2.74, 2.76], "Sc": [2.68, 2.68]}, "guest_Voronoi_volume_A3": 17.4, "largest_move_of_the_host_A": 0.32, "guest_Bader_charge_e": -1.83, "segregation_energy_eV": -0.96}}, {"form": "in place of Al, 3.9 Å from the plane", "such_places_per_nm2": 5.36, "r²SCAN": {"site_without_the_guest": {"neighbours": "8 Al at a mean 2.90 Å and 4 Sc at a mean 2.88 Å", "Voronoi_volume_A3": 17.0}, "guest_off_that_site_A": 0.53, "guest_to_neighbours_A": {"Al": [2.57, 2.67, 2.67, 2.69, 3.2], "Sc": [2.75, 2.75, 2.78, 2.78]}, "guest_Voronoi_volume_A3": 16.6, "largest_move_of_the_host_A": 0.2, "segregation_energy_eV": -0.42}}, {"form": "off its site, 0.4 Å from the plane, with one Al site left empty 2.4 Å away", "such_places_per_nm2": 5.36, "r²SCAN": {"site_without_the_guest": {"neighbours": "8 Al at a mean 2.85 Å and 4 Sc at a mean 3.06 Å", "Voronoi_volume_A3": 17.5}, "guest_off_that_site_A": 2.44, "guest_to_neighbours_A": {"Al": [2.45, 2.45, 3.01, 3.05], "Sc": [2.54, 2.59, 2.69]}, "guest_Voronoi_volume_A3": 17.9, "largest_move_of_the_host_A": 0.41, "segregation_energy_eV": -0.4}}, {"form": "in place of Al, 2.9 Å from the plane", "such_places_per_nm2": 5.36, "r²SCAN": {"site_without_the_guest": {"neighbours": "8 Al at a mean 2.88 Å and 4 Sc at a mean 3.00 Å", "Voronoi_volume_A3": 17.5}, "guest_off_that_site_A": 0.55, "guest_to_neighbours_A": {"Al": [2.43, 2.63, 2.64, 2.72], "Sc": [2.86, 2.87, 3.07, 3.08]}, "guest_Voronoi_volume_A3": 17.8, "largest_move_of_the_host_A": 0.15, "segregation_energy_eV": -0.32}}, {"form": "in place of Al, 3.1 Å from the plane (the tightest site)", "such_places_per_nm2": 5.36, "r²SCAN": {"site_without_the_guest": {"neighbours": "8 Al at a mean 2.86 Å and 4 Sc at a mean 2.94 Å", "Voronoi_volume_A3": 16.9}, "guest_off_that_site_A": 0.7, "guest_to_neighbours_A": {"Al": [2.39, 2.39], "Sc": [2.57, 2.59]}, "guest_Voronoi_volume_A3": 17.6, "largest_move_of_the_host_A": 0.15, "guest_Bader_charge_e": -1.71, "segregation_energy_eV": 0.02}}], "lowest_form": {"segregation_energy_eV": {"r²SCAN": -1.39, "PBEsol": -1.22, "RPBE": -1.21}, "agreement": "The methods agree on the sign. In r²SCAN, PBEsol and RPBE the boundary binds the guest. They span 0.18 eV, or 13% of the largest."}, "cohesion": {"method": "The cell is parted at the weakest cut that was found for the clean boundary (others may be as weak) by 13 Å of vacuum, with a dipole correction, and relaxed. The change in the work of separation is the guest's energy on the faces less that in its lowest form at the boundary (Rice and Wang's measure), so a positive one strengthens it and a negative one embrittles it. This is ideal brittle parting, with no plasticity, and it matters only as far as the guest gathers there. r²SCAN relaxed 4 of the potential's forms on the faces.", "lab_check": "Too few measurements could be compared to pass or fail our changes to cohesion in conducting compounds. r²SCAN had the right sign for 0 of 2 guests that mechanical tests find to strengthen NiAl's boundaries, or for 2 of 2 with the guest left where the cut finds it. No other compound was checked.", "with_the_guest_in_its_lowest_form_on_or_just_under_either_face": {"form": "0.4 Å beyond the outermost plane of a face that ends in Al, with one Al site left empty 2.9 Å away", "r²SCAN": {"site_without_the_guest": {"neighbours": "4 Al at a mean 2.77 Å and 2 Sc at a mean 2.89 Å"}, "guest_off_that_site_A": 2.86, "guest_to_neighbours_A": {"Al": [2.34], "Sc": [2.51, 2.51]}, "largest_move_of_the_host_A": 0.1, "guest_Bader_charge_e": -1.43, "change_in_work_function_eV": 0.15, "segregation_energy_eV": -3.22}, "change_in_work_of_separation_eV_per_guest": {"r²SCAN": -1.83, "PBEsol": -1.54, "RPBE": -1.78}, "at_this_coverage": {"r²SCAN": {"J_m2": -0.26, "percent_of_the_clean_work": -11.5}}, "agreement": "The methods agree on the sign. In r²SCAN, PBEsol and RPBE it lowers the work of separation of the boundary. They span 0.29 eV, or 16% of the largest."}, "with_the_guest_left_where_that_cut_finds_it": {"form": "1.1 Å beyond the outermost plane of a face that ends in Al, with one Al site left empty on the other face", "r²SCAN": {"site_without_the_guest": {"neighbours": "5 Al at a mean 2.78 Å and 2 Sc at a mean 2.88 Å"}, "guest_to_neighbours_A": {"Al": [2.23], "Sc": [2.61, 2.61]}, "largest_move_of_the_host_A": 0.26, "guest_Bader_charge_e": -1.44, "change_in_work_function_eV": 0.21, "segregation_energy_eV": -2.94}, "change_in_work_of_separation_eV_per_guest": {"r²SCAN": -1.55, "PBEsol": -1.2, "RPBE": -1.51}, "at_this_coverage": {"r²SCAN": {"J_m2": -0.22, "percent_of_the_clean_work": -9.7}}, "agreement": "The methods agree on the sign. In r²SCAN, PBEsol and RPBE it lowers the work of this parting, which isn't the easiest. They span 0.35 eV, or 23% of the largest."}}, "structure": {"about": "The lowest form at the boundary, relaxed in r²SCAN, in Å, from the guest outwards. The boundary is normal to z.", "cell": [[12.26, 0.0, 0.0], [0.0, 9.138, 0.0], [0.0, 0.0, 26.415]], "atoms": "S 0.00 0.00 0.00; Al 0.00 -1.82 1.34; Sc 1.95 -0.41 -1.82; Sc -1.95 -0.41 -1.82; Sc -1.93 0.64 1.81; Sc 1.93 0.64 1.80; Al 0.00 -2.47 -1.21; Al 0.00 2.92 0.75; Al 0.00 1.43 -2.86; Al -2.10 2.38 -0.91; Al 2.10 2.38 -0.90; Al 0.00 -0.50 3.89; Al 0.00 2.22 3.26; Al 0.00 -1.32 -3.73; Al -4.07 0.59 -0.21; Al 4.07 0.59 -0.21; Al -2.03 -2.32 2.98; Al 2.04 -2.32 2.98; Sc 2.02 -3.95 0.19; Sc -2.02 -3.96 0.19; Al 0.00 4.08 -1.84; Al -4.05 -1.53 1.25; Al 4.06 -1.53 1.25; Al -2.05 -3.20 -2.78; Al 2.05 -3.20 -2.78; Al 0.00 -4.20 2.35; Al 4.05 -2.34 -1.20; Al -4.05 -2.34 -1.20; Al -2.04 0.47 -4.64; Al 2.04 0.47 -4.64; Al -4.08 1.38 -2.83; Al 4.08 1.38 -2.83; Al 4.15 3.06 0.83; Al -4.15 3.06 0.83; Sc -2.05 3.20 -3.71; Sc 2.05 3.20 -3.71; Al 2.03 1.30 4.84; Al -2.03 1.30 4.84; Al -4.06 -0.48 3.88; Al 4.07 -0.48 3.88; Al -4.06 2.17 3.27; Al 4.07 2.17 3.27; Al -4.07 -1.34 -3.74; Al 4.07 -1.34 -3.74; Al 0.00 -3.23 4.93; Al 0.00 2.29 -5.56; Al -4.09 4.12 -1.81; Al 4.09 4.12 -1.81; Sc -2.06 4.08 4.05; Sc 2.06 4.08 4.05; Al 0.00 -4.09 -4.59; Al -4.07 -4.01 2.31; Al 4.08 -4.00 2.31; Sc 2.04 -1.42 5.79; Sc -2.04 -1.42 5.79; Sc -2.04 -2.27 -5.55; Sc 2.04 -2.27 -5.55; Sc 6.13 -0.45 -1.89; Sc -6.13 0.64 1.90; Al 0.00 -0.44 -6.49; Al 6.13 2.32 -0.90; Al 0.00 3.18 5.86; Al 0.00 0.42 6.69; Al -4.09 -3.23 4.93; Al -6.13 -2.28 2.96; Al 4.10 -3.23 4.93; Sc -6.13 -3.86 0.18; Al -4.08 2.29 -5.55; Al 4.09 2.29 -5.55; Al -4.08 -4.10 -4.60; Al 4.09 -4.10 -4.60; Al -6.13 -3.20 -2.77; Al -4.08 -0.45 -6.49; Al 4.08 -0.45 -6.49; Al -6.13 0.46 -4.64; Al -4.10 3.18 5.84; Al 4.10 3.18 5.84; Sc -2.04 1.39 -7.41; Sc 2.05 1.39 -7.41; Sc -6.13 3.20 -3.70; Al -4.08 0.43 6.68; Al 4.09 0.42 6.68; Al 2.04 4.12 -6.45; Al -2.04 4.12 -6.45; Al -6.13 1.32 4.85; Al 0.00 -2.31 7.65; Al 0.00 -3.20 -7.34; Al -2.04 -4.14 6.76; Al 2.05 -4.14 6.76; Sc -2.04 2.26 7.64; Sc 2.04 2.26 7.64; Sc -6.13 4.08 3.98; Sc -6.13 -1.41 5.78; Sc -6.13 -2.28 -5.54; Al -2.04 -1.34 -8.33; Al 2.04 -1.34 -8.33; Al -2.04 -0.48 8.54; Al 2.04 -0.48 8.54; Al 0.00 3.20 -8.28; Al -4.09 -2.31 7.65; Al 4.09 -2.31 7.65; Al -4.09 -3.21 -7.34; Al 4.09 -3.21 -7.34; Al 0.00 0.46 -9.30; Al 0.00 4.09 8.60; Al 0.00 1.33 9.44; Sc -6.13 1.38 -7.40; Al -4.09 3.20 -8.27; Al 4.09 3.20 -8.27; Al -6.13 4.12 -6.45; Al -6.13 -4.14 6.74; Sc -6.13 2.25 7.64; Al 0.00 -2.22 -9.90; Al -4.09 0.46 -9.30; Al 4.09 0.46 -9.29; Sc -2.05 -3.21 9.51; Sc 2.05 -3.21 9.51; Sc -2.04 -4.12 -9.19; Sc 2.05 -4.12 -9.19; Al -4.09 4.09 8.60; Al 4.09 4.09 8.60; Al -4.09 1.33 9.44; Al 4.09 1.33 9.44; Al -6.13 -1.35 -8.32; Al 0.00 -1.39 10.37; Al -6.13 -0.48 8.54; Al -2.04 2.26 -10.23; Al 2.05 2.26 -10.23; Al -4.08 -2.22 -9.90; Al 4.09 -2.22 -9.90; Al -2.04 3.20 10.42; Al 2.04 3.20 10.42; Al -4.09 -1.39 10.37; Al 4.09 -1.39 10.37; Sc 2.05 0.43 11.27; Sc -2.04 0.43 11.28; Sc -2.04 -0.67 -11.29; Sc 2.05 -0.67 -11.29; Al 0.00 4.00 -10.90; Sc -6.13 -3.21 9.51; Sc -6.13 -4.12 -9.19; Al 0.00 1.53 -11.94; Al 0.00 -4.13 11.39; Al -6.13 2.26 -10.23; Al 0.00 2.33 12.00; Al -4.08 4.00 -10.90; Al 4.09 4.00 -10.90; Al -6.13 3.20 10.42; Al -2.04 -2.31 12.33; Al 2.05 -2.31 12.33; Al -4.08 1.53 -11.94; Al 4.09 1.53 -11.94; Al 0.00 -3.04 -12.37; Al 4.09 -4.13 11.39; Al -4.09 -4.13 11.39; Sc -6.13 0.43 11.27; Sc -6.13 -0.67 -11.29; Al -4.09 2.33 12.00; Al 4.09 2.33 12.00; Al 0.00 -0.56 12.99; Al -4.08 -3.04 -12.37; Al 4.09 -3.04 -12.37; Al -4.08 -0.56 12.99; Al 4.09 -0.56 12.99; Sc -2.04 3.90 -13.03; Sc 2.05 3.90 -13.03; Al -6.13 -2.31 12.33; Sc -6.13 3.90 -13.03"}, "run_times": ["relaxations with the learned potential PET-MAD, which propose the guest's sites, 3 runs (108 to 168 atoms): 130 to 319 s each on 16 vCPUs (AMD EPYC).", "r²SCAN relaxation, 17 runs (108 to 168 atoms): 29 to 244 s each on 8 vCPUs (AMD EPYC, Intel Xeon).", "r²SCAN single point, with a search for lower electronic states, in the DFT code, 2 runs (108 atoms): 216 to 276 s each on 8 vCPUs (AMD EPYC).", "PBEsol stresses of the perfect crystal, for its lattice, in the DFT code (4 atoms): 5 s on 16 vCPUs (AMD EPYC).", "PBEsol single point, with a search for lower electronic states, in the DFT code, 2 runs (108 atoms): 77 to 84 s each on 8 vCPUs (AMD EPYC).", "RPBE stresses of the perfect crystal, for its lattice, in the DFT code (4 atoms): 5 s on 16 vCPUs (AMD EPYC).", "RPBE single point, with a search for lower electronic states, in the DFT code, 2 runs (108 atoms): 84 to 97 s each on 8 vCPUs (AMD EPYC).", "r²SCAN single point, with a search for lower electronic states, in the DFT code, 7 runs (168 atoms): 22 to 30 s each on one H200.", "r²SCAN single point, with a search for lower electronic states, in the DFT code, 4 runs (168 atoms): 25 to 31 s each on one H100.", "PBEsol single point, with a search for lower electronic states, in the DFT code, 4 runs (168 atoms): 16 to 20 s each on one H200.", "RPBE single point, with a search for lower electronic states, in the DFT code, 3 runs (168 atoms): 16 to 23 s each on one H200.", "RPBE single point, with a search for lower electronic states, in the DFT code, 2 runs (168 atoms): 19 to 22 s each on one H100.", "r²SCAN relaxation, 3 runs (168 atoms): 9 to 11 s each on one H100.", "PBEsol single point, with a search for lower electronic states, in the DFT code (168 atoms): 21 s on one H100."]}